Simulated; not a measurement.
{"material": "amorphous Si₇₇B₂₃ oxide", "family": "silicate glasses and oxynitrides", "design": {"base": "Si", "second": "B", "second_percent": 23, "third": null, "third_percent": 0, "fourth": null, "fourth_percent": 0, "nitrogen": 0}, "nominal_atomic_percent": {"B": 7.97, "O": 65.34, "Si": 26.69}, "method": "One cell of this glass, which learned potentials quenched from the melt and DFT then relaxed. One cell's values scatter about the glass's. Springs kept the hot anions from pairing. So fast a quench leaves more disorder than a real glass has, and the composition may really crystallise or unmix. VASP then calculated the cells in r²SCAN+rVV10 at one k-point, without spin. A cell counts as relaxed if no force is over 0.15 eV/Å. A learned potential proposes how the ions follow a strain or a field, and directions in which it slides are pinned. That can leave one cell's modulus a fifth too high. The moduli are Voigt's averages, an upper bound. Neighbours are counted within 1.32 times the cation's usual distance to its three nearest anions, and their means are over the cations. The mean bond length averages each kind of bond's median. The formation energy is from the elements' crystals and molecules, whose runs had their own cutoff and k-meshes, with no correction. The electrons' responses are plain r²SCAN's. The spectrum is of independent electrons on a finer mesh, with the empty bands raised by HSE06's shift. Tauc's line is fitted where α is 30,000 to 200,000 per cm, and no gap is given where it ends well below the cells' lowest transitions. The index is at 633 nm, from ε∞ in a finite field, with that spectrum's dispersion.", "check_against_measurements": {"summary": "Against measurements on dense films and bulk glasses of oxides and oxynitrides, this method's mean error, and its root-mean-square error in a change, were: density 1% low and 5% (45 cases); Young's modulus 18% low and 21% (29 cases); index 1% high and 3% (34 cases); dielectric constant κ 3% low and 37% (76 cases); Tauc gap 13% low and 23% (31 cases, and 1 with no value). Over amorphous materials of all sorts, they were 1% high and 2% for 50 bond lengths, and 1% high and 13% for 53 coordination numbers. No formation energy or thermal conductivity was compared.", "properties": {"density": {"bar": "met", "least_change_taken_as_resolved": "12%"}, "Young's modulus": {"bar": "missed, with an error in a change of 21% (23% among films), against a bar of 11% and 64% for predicting no change", "least_change_taken_as_resolved": "26%"}, "refractive index": {"bar": "missed, with an error in a change of 4.1% among films, against a bar of 3.5% and 19% for predicting no change", "least_change_taken_as_resolved": "7%"}, "dielectric constant κ": {"bar": "missed, with an error in a change of 37% (45% among films), against a bar of 15% and 90% for predicting no change", "least_change_taken_as_resolved": "45%"}, "Tauc gap": {"bar": "missed, with an error in a change of 23%, against a bar of 9% and 39% for predicting no change", "least_change_taken_as_resolved": "26%"}, "mean bond length": {"bar": "missed, with an error in a change of 2.7% among films, against a bar of 2% and 22% for predicting no change", "least_change_taken_as_resolved": "4%"}, "mean coordination number": {"bar": "missed, with an error in a change of 13% (15% among films), against a bar of 10% and 69% for predicting no change", "least_change_taken_as_resolved": "17%"}}}, "caution": "Some of these results are doubtful; see the notes after them.", "atoms_in_the_cell": {"B": 8, "O": 66, "Si": 27}, "density_g_per_cm3": 2.199, "youngs_modulus_gpa": 51.348, "mean_coordination": 3.743, "mean_bond_length_angstrom": 1.576, "formation_energy_ev_per_atom": -2.883, "static_dielectric_constant": 3.738, "refractive_index": 1.472, "tauc_gap_ev": 8.385, "bulk_modulus_gpa": 31.545, "shear_modulus_gpa": 20.895, "electronic_dielectric_constant": 2.144, "hse06_gap_between_levels_at_gamma_ev": 7.209, "failures": [], "structure_from_the_learned_potential": {"cubic_cell_side_angstrom": 11.251, "positions_angstrom": {"B": [[2.941, 3.017, 2.755], [0.023, 3.969, 6.993], [2.219, 11.032, 9.008], [9.0, 1.175, 9.143], [11.056, 0.015, 4.497], [4.732, 0.783, 5.511], [6.004, 8.357, 8.283], [8.439, 3.608, 9.584]], "O": [[10.578, 3.534, 3.914], [4.093, 11.072, 4.802], [0.412, 5.24, 6.706], [4.819, 0.012, 2.155], [10.249, 1.245, 8.602], [10.97, 10.041, 5.121], [0.2, 5.561, 2.344], [2.11, 10.051, 6.161], [6.401, 3.841, 4.223], [1.829, 3.751, 3.0], [7.283, 10.456, 2.153], [4.313, 1.139, 6.772], [10.664, 1.143, 5.151], [5.846, 1.375, 4.991], [6.315, 9.547, 8.904], [11.075, 9.111, 10.249], [0.301, 9.236, 1.666], [7.6, 4.536, 9.029], [8.439, 11.207, 9.39], [8.371, 2.271, 4.801], [6.317, 0.902, 0.249], [5.147, 5.371, 8.241], [1.628, 0.868, 8.587], [5.262, 6.114, 4.98], [0.745, 3.207, 7.872], [6.663, 0.569, 7.601], [8.214, 2.278, 9.342], [3.467, 5.034, 0.482], [0.841, 7.736, 6.018], [0.495, 5.003, 11.018], [4.161, 3.574, 2.458], [2.849, 1.662, 2.81], [8.678, 8.443, 3.177], [0.461, 2.443, 10.349], [10.877, 3.186, 1.401], [8.265, 9.825, 7.175], [7.177, 5.108, 6.471], [9.097, 9.362, 0.722], [0.068, 9.596, 7.721], [1.831, 7.029, 0.653], [5.783, 5.566, 1.595], [4.874, 7.692, 2.904], [9.501, 7.851, 8.444], [6.877, 1.737, 2.662], [8.942, 7.738, 5.806], [0.325, 0.091, 3.237], [7.758, 6.117, 4.12], [6.913, 7.967, 1.251], [4.725, 7.945, 8.191], [10.451, 7.149, 0.58], [3.139, 6.448, 9.614], [2.24, 10.879, 1.39], [6.009, 3.086, 7.406], [7.004, 7.607, 7.699], [3.998, 8.473, 5.221], [0.73, 7.167, 8.552], [6.6, 8.374, 4.773], [2.784, 10.03, 9.409], [2.835, 6.321, 7.121], [4.962, 1.683, 9.321], [10.154, 3.413, 6.422], [3.714, 1.486, 0.294], [9.47, 3.965, 10.412], [2.23, 9.538, 3.594], [4.458, 7.484, 0.362], [5.497, 3.389, 0.118]], "Si": [[6.485, 4.561, 7.829], [6.346, 0.455, 1.818], [8.457, 8.22, 7.273], [0.435, 1.937, 8.821], [5.163, 7.659, 4.488], [7.975, 9.043, 1.828], [3.204, 6.54, 11.198], [8.051, 7.684, 4.454], [3.988, 6.506, 8.256], [5.153, 1.87, 10.897], [3.426, 0.67, 1.659], [10.912, 3.626, 11.093], [5.537, 7.182, 1.526], [5.479, 1.636, 7.801], [9.931, 2.584, 5.046], [10.565, 8.754, 0.489], [6.65, 5.249, 4.947], [3.121, 9.795, 4.929], [7.405, 10.595, 8.308], [10.984, 8.425, 8.794], [6.879, 2.3, 4.18], [1.257, 10.222, 2.486], [0.252, 3.973, 2.689], [1.23, 6.582, 7.111], [0.654, 9.341, 6.238], [4.759, 4.375, 1.18], [0.458, 6.192, 0.868]]}}, "structure_relaxed_by_dft": {"cubic_cell_side_angstrom": 11.28, "positions_angstrom": {"B": [[2.959, 3.011, 2.76], [0.018, 3.982, 6.998], [2.216, 11.068, 9.025], [9.018, 1.182, 9.16], [11.086, 0.019, 4.516], [4.75, 0.783, 5.538], [6.015, 8.391, 8.291], [8.455, 3.623, 9.613]], "O": [[10.605, 3.535, 3.917], [4.116, 11.093, 4.83], [0.416, 5.254, 6.726], [4.839, 11.266, 2.152], [10.271, 1.249, 8.616], [11.003, 10.077, 5.151], [0.223, 5.559, 2.343], [2.118, 10.07, 6.176], [6.419, 3.857, 4.233], [1.826, 3.719, 2.99], [7.31, 10.479, 2.155], [4.332, 1.135, 6.806], [10.679, 1.151, 5.157], [5.852, 1.396, 5.017], [6.324, 9.587, 8.908], [11.103, 9.114, 10.281], [0.307, 9.26, 1.676], [7.611, 4.548, 9.05], [8.457, 11.238, 9.417], [8.383, 2.281, 4.81], [6.335, 0.904, 0.256], [5.163, 5.401, 8.259], [1.624, 0.877, 8.611], [5.28, 6.136, 5.0], [0.732, 3.208, 7.879], [6.697, 0.596, 7.628], [8.242, 2.291, 9.362], [3.484, 5.048, 0.476], [0.84, 7.758, 6.034], [0.495, 5.013, 11.044], [4.171, 3.591, 2.461], [2.901, 1.651, 2.832], [8.701, 8.468, 3.191], [0.446, 2.46, 10.362], [10.9, 3.193, 1.397], [8.279, 9.863, 7.192], [7.194, 5.115, 6.486], [9.128, 9.369, 0.731], [0.079, 9.613, 7.746], [1.843, 7.037, 0.651], [5.798, 5.58, 1.6], [4.892, 7.705, 2.911], [9.521, 7.889, 8.463], [6.873, 1.733, 2.679], [8.962, 7.773, 5.823], [0.33, 0.082, 3.253], [7.769, 6.142, 4.136], [6.936, 7.985, 1.267], [4.733, 7.97, 8.203], [10.492, 7.163, 0.599], [3.157, 6.467, 9.638], [2.245, 10.911, 1.398], [6.004, 3.106, 7.435], [7.021, 7.64, 7.713], [4.007, 8.493, 5.232], [0.724, 7.181, 8.569], [6.614, 8.397, 4.782], [2.784, 10.064, 9.416], [2.839, 6.343, 7.142], [4.984, 1.686, 9.355], [10.177, 3.43, 6.419], [3.733, 1.486, 0.309], [9.485, 3.977, 10.444], [2.245, 9.577, 3.606], [4.476, 7.497, 0.365], [5.508, 3.394, 0.123]], "Si": [[6.497, 4.581, 7.85], [6.366, 0.447, 1.824], [8.475, 8.256, 7.291], [0.427, 1.943, 8.838], [5.174, 7.68, 4.498], [8.002, 9.063, 1.837], [3.22, 6.557, 11.223], [8.07, 7.71, 4.47], [3.996, 6.531, 8.272], [5.17, 1.872, 10.932], [3.446, 0.657, 1.669], [10.929, 3.639, 11.119], [5.555, 7.198, 1.531], [5.496, 1.647, 7.831], [9.946, 2.592, 5.051], [10.601, 8.769, 0.499], [6.665, 5.265, 4.962], [3.136, 9.821, 4.946], [7.423, 10.636, 8.328], [11.012, 8.444, 8.819], [6.886, 2.309, 4.194], [1.264, 10.249, 2.495], [0.253, 3.968, 2.69], [1.23, 6.599, 7.126], [0.659, 9.365, 6.257], [4.774, 4.387, 1.184], [0.469, 6.199, 0.87]]}}, "notes_on_the_results": {"known_limit": "Over the 6 cells of amorphous Si₇₇B₂₃ oxide, 3 of the 48 B atoms have only two neighbours. The learned potential's fast quench often leaves such atoms, so boron's coordination here, and the properties that depend on it, needn't be a real glass's."}, "run_times": ["melt and quench on the learned potential PET-MAD-S 1.6 (with VASP's single points, to correct its pressure), 5 runs (101 atoms): 4,156 to 7,493 s each on 4 vCPUs (AMD EPYC, Intel Xeon).", "r²SCAN+rVV10 relaxation in VASP, 6 runs (98 to 101 atoms): 208 to 460 s each on 16 vCPUs (AMD EPYC, Intel Xeon).", "r²SCAN response to a field in VASP, 4 runs (101 atoms): 721 to 2,018 s each on 16 vCPUs (AMD EPYC, Intel Xeon).", "r²SCAN response to a field in VASP (again, by damped steps, as the Born charges had missed their sum rule), 3 runs (101 atoms): 1,716 to 2,259 s each on 16 vCPUs (AMD EPYC).", "r²SCAN+rVV10 force constants in VASP, 4 runs (101 atoms): 496 to 609 s each on 16 vCPUs (AMD EPYC).", "r²SCAN+rVV10 elastic constants in VASP, 6 runs (98 to 101 atoms): 674 to 1,132 s each on 16 vCPUs (AMD EPYC, Intel Xeon).", "HSE06 levels in VASP, 4 runs (101 atoms): 117 to 190 s each on 16 vCPUs (AMD EPYC, Intel Xeon).", "r²SCAN optical spectrum in VASP, 4 runs (101 atoms): 394 to 609 s each on 16 vCPUs (AMD EPYC).", "melt and quench on the learned potential PET-MAD-S 1.6 (98 atoms): 6,412 s on 4 vCPUs (AMD EPYC)."]}